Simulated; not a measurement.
{"formula": "BaRhSb", "space_group": "P2_13", "property": "plasma frequency and Fermi velocity", "method": {"name": "r²SCAN+rVV10", "program": "The DFT code and BoltzTraP2 26.3.1", "known_error": "In our tests on 28 metals, its plasma frequencies missed the measured ones by 13% in the median and were mostly too high, most of all in the magnets Fe and FeSn, at 1.7 and 2.6 times the measured."}, "notes": ["BoltzTraP2 interpolated the bands from 48 irreducible k-points. The sums over the Fermi surface are at 300 K, without spin–orbit coupling. The plasma frequency is Drude's, unscreened. All electrons are taken to have one mean free path λ, which isn't calculated. Correlations that make electrons heavier are left out."], "values": {"plasma_frequency_eV": 2.25, "rms_fermi_velocity_1e5_m_per_s": 4.81, "resistivity_times_mean_free_path_1e-16_ohm_m2": 47.0}, "structure": {"cell": {"a": 7.01}, "sites": [["Ba", "4a", 0.1025, 0.1025, 0.1025], ["Rh", "4a", 0.8362, 0.8362, 0.8362], ["Sb", "4a", 0.4095, 0.4095, 0.4095]], "relaxed_in": "r²SCAN+rVV10", "starting_structure": "a calculated one from the Open Quantum Materials Database"}, "ground_state": {"method": "r²SCAN+rVV10", "program": "dft", "energy_above_hull_meV_per_atom": 18, "magnetic_order": "none"}, "notes_on_the_results": {"notes": ["On their own k-mesh, these sums have 0.24 states per eV and atom at the Fermi level.", "The remaining notes are on the crystal's structure and ground state.", "The crystal lies 18 meV per atom above another structure of this formula, one built by analogy with a form of BaRhSn, in space group P2_1/c."]}, "run_times": {"this_property": ["r²SCAN+rVV10 single point with band energies (12 atoms, 128 k-points, bands at 22 k-points): 33 s on 4 vCPUs (AMD EPYC).", "r²SCAN+rVV10 single point with band energies, 2 runs (12 atoms, 128 k-points): 13 s (bands at 48 k-points) and 40 s (bands at 320 k-points) on 16 vCPUs (AMD EPYC).", "BoltzTraP2, band interpolation and Boltzmann transport, 2 runs (12 atoms, 8 bands): 2 s (22 irreducible k-points) and 2 s (48 irreducible k-points) on 4 vCPUs (AMD EPYC).", "Together these used 17 vCPU-minutes."]}}